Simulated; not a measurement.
{"formula": "In2BP3O12", "space_group": "P6_3/m", "property": "orbital make-up of the electronic states", "method": {"name": "r²SCAN, with Löwdin's projections of the states", "program": "our DFT code", "known_error": "In our tests on 61 crystals, our DFT code and VASP agreed within 0.05 eV on a centre and 1 point on a share nine times in ten, but another choice of orbitals often changes a share by 10 to 60% of itself, and typically moves a centre by 0.1 eV, or by 0.3 for an early metal's d and 0.7 for a metal's p."}, "notes": ["Our DFT code projects the states on free atoms' orbitals, made orthogonal by Löwdin's method, and our own script averages over energy, so counts and shares are approximate.", "A shell's centre is the mean energy of the middle 80% of its filled states, over all its element's atoms, and its marks are the means around their 10% and 90% points. Its count includes its share of the bonds, so a formally empty shell has one too.", "What a shell has below the lowest energy that is counted, as in the 2s bands of N, O and F, is left out, so its count can be short.", "Energies are from the valence-band top, and states are counted down to −12 eV, or −17 for In 5s. A shell may have gaps between its marks, so its centre is a mean and needn't be a level. Weight in a distant band can pull a mark far out, and the centre too.", "The shares of the highest filled and the lowest empty state are means over any states that are degenerate with them. Those within 0.3 eV can differ, since a flatter band nearby can outweigh that state.", "The rest of the states lies in shells that aren't named, such as most elements' outer s, or in no orbital, as between the atoms.", "These states are calculated without spin–orbit coupling, which would split In 5p.", "The remaining notes are on the crystal's structure and ground state.", "The gap in r²SCAN is typically 20 to 30% too narrow, by our tests."], "values": {"filled_shells": {"In 5s": {"electrons_per_atom": 0.5, "centre_eV": -6.01, "lower_mark_eV": -8.2, "upper_mark_eV": -2.4}, "In 5p": {"electrons_per_atom": 0.7, "centre_eV": -4.39, "lower_mark_eV": -6.9, "upper_mark_eV": -1.6}, "B 2p": {"electrons_per_atom": 1.1, "centre_eV": -5.86, "lower_mark_eV": -8.8, "upper_mark_eV": -3.1}, "P 3p": {"electrons_per_atom": 1.1, "centre_eV": -4.94, "lower_mark_eV": -8.1, "upper_mark_eV": -2.2}, "O 2p": {"electrons_per_atom": 5.0, "centre_eV": -2.63, "lower_mark_eV": -6.8, "upper_mark_eV": -0.4}}, "shares_within_0.3_eV_of_the_valence_band_top_percent": {"O 2p": 98, "the rest": 2}, "shares_within_0.3_eV_of_the_conduction_band_bottom_percent": {"In 5s": 52, "O 2p": 11, "In 5p": 2, "P 3p": 1, "the rest": 34}, "shares_of_the_highest_filled_state_percent": {"O 2p": 98, "the rest": 2}, "shares_of_the_lowest_empty_state_percent": {"In 5s": 54, "O 2p": 9, "the rest": 37}}, "structure": {"cell": {"a": 8.205, "c": 7.8}, "sites": [["In", "4f", "1/3", "2/3", 0.0447], ["B", "2a", 0, 0, 0.25], ["P", "6h", 0.3501, 0.0417, 0.25], ["O", "6h", 0.0612, 0.1878, 0.25], ["O", "6h", 0.1244, 0.5131, 0.25], ["O", "12i", 0.1542, 0.735, 0.5866]], "relaxed_in": "r²SCAN", "starting_structure": "a measured one from the Crystallography Open Database"}, "ground_state": {"method": "r²SCAN", "program": "our DFT code", "energy_above_hull_meV_per_atom": 11, "magnetic_order": "none"}, "run_times": {"this_property": ["Our DFT code, r²SCAN single point with density of states (36 atoms, 4×4×4 k-mesh, 448-point k-mesh for the density of states): 29 s on 16 vCPUs (AMD EPYC)."]}}